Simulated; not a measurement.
{"formula": "MoN", "space_group": "P6_3/mmc", "property": "phonon-limited electrical resistivity", "method": {"name": "An attempt at harmonic phonons and their coupling to the electrons by linear response in r²SCAN, without spin–orbit coupling", "program": "dft", "known_error": "In our tests, several metals that have been made had an imaginary phonon in PBEsol, and of the 48 that didn't, three had one in r²SCAN."}, "notes": ["The remaining notes are on the crystal's structure and ground state.", "A measured crystal that otherwise matches it is reported with a distortion to a lower symmetry, which the calculated one lacks."], "caution": "The crystal's structure or ground state is in some doubt; see the notes after the results.", "structure": {"cell": {"a": 2.847, "c": 5.673}, "sites": [["Mo", "2a", 0, 0, 0], ["N", "2c", "1/3", "2/3", 0.25]], "relaxed_in": "r²SCAN", "starting_structure": "a calculated one from the Materials Project"}, "values": {"resistivity_300K_microohm_cm": null}, "ground_state": {"method": "r²SCAN", "program": "dft", "energy_above_hull_meV_per_atom": 60, "magnetic_order": "none"}, "notes_on_the_results": {"notes": ["No value is given. In r²SCAN it has an imaginary harmonic phonon, of 28.7i meV at q = (0.5, 0, 0) in the reciprocal axes of the cell that is given. The crystal may distort, or be held by its atoms' own motion, or the functional may be wrong. In that phonon, N has 52% of the atoms' mean square displacement and Mo 48%. That displacement is 53% along c and 47% in the plane of a and b. Of the mean square motion between N and its nearest neighbours (Mo), 5% is along the bonds and the rest across them. The run stops at the first phonon past about 2.5i meV, so any that it hadn't reached may be more strongly imaginary.", "The remaining notes are on the crystal's structure and ground state.", "Another structure of this formula, a measured one (COD 1532798) in space group P6_3mc, lies 27 meV per atom below the crystal."]}, "run_times": {"this_property": ["r²SCAN single point (4 atoms, 256 k-points): 3 s on 4 vCPUs (AMD EPYC).", "r²SCAN relaxation (4 atoms, 1,183 k-points, 5 steps): 6 s on 4 vCPUs (AMD EPYC).", "r²SCAN relaxation (4 atoms, 6,348 k-points, 5 steps): 6 s on 16 vCPUs (AMD EPYC).", "r²SCAN DFPT electron–phonon coupling with its ground state, Boltzmann resistivity and Eliashberg equations, stopped early after an imaginary phonon (4 atoms, 864 k-points, 32-point q-mesh): 4.0 min on 16 vCPUs (AMD EPYC).", "Together these used 67 vCPU-minutes."]}}